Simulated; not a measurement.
{"molecule": "BiH", "what": "The cross section and rate for the ionisation of bismuth monohydride by electrons, with its polarisability, in the gas", "formula": "HBi", "about": "Each species is calculated as one molecule in vacuum, in its lowest form found. Molecules are chosen to fill series, and some have never been made.", "series": ["The ions of MH, in the gas", "The ions of BiX, in the gas", "The ions of BiHₙ, in the gas"], "method": {"structure": "The lowest form found of the neutral, a triplet, from starts that the learned potential OrbMol-v2 proposed. It was relaxed in ωB97X-D3(BJ), in PySCF.", "cross_section": "The binary-encounter-Bethe (BEB) model of Kim and Rudd (Phys. Rev. A 50, 3954), a formula with no fitted constant, on the binding and kinetic energies of Hartree–Fock orbitals from PySCF 2.15.1. Those are in def2-TZVP. The level with the largest share (93%) of the orbital that ωB97X-D3(BJ)'s ion lacks is moved to ωB97M-V's vertical ionisation energy, as is any that lies above that, and the others keep Hartree–Fock's energies, which are often too deep. The rates depend strongly on those levels, so they're rougher than the peak. It's the total over all the ions that a collision gives, but leaves out excitation followed by autoionisation. Orbitals of like energies are listed together. Atoms beyond Ne have that basis uncontracted, and SBKJC core potentials, after Huo and Kim (Chem. Phys. Lett. 319, 576). Ionisation from those cores is left out.", "on_G₀W₀'s_levels": "The same sum, on ωB97X-D3(BJ)'s orbitals in that basis, with their binding energies from PySCF's G₀W₀ (density-fitted, by analytic continuation), and with no level moved. Each estimates a band of the photoelectron spectrum, without spin–orbit coupling, though beyond about 20 eV a real band often breaks up into satellites. Levels that DFT puts deeper than 40 eV only keep DFT's energies, and are marked so. A level's make-up is Löwdin's, in the free atoms' orbitals. Each spin has levels of its own, which only roughly stand for the ion's multiplets.", "dipole_and_polarisability": "ωB97M-V without its VV10 term, in PySCF, with all electrons in x2c-TZVPPall and diffuse functions. The polarisability is the electronic part alone, from the dipole in small static fields."}, "checks_against_measurements": ["On 13 measured peak cross sections of main-group molecules (etchants, CO2 and halides of Si, Ga, Ge and Sn), BEB on Hartree–Fock's levels is off by a mean of 1.54 Å² (20.6%), and it misses the limits that were set beforehand (20% in values, 50% in their differences, and 85% of those with the right sign). Its mean signed error is -9.8%, and its largest is 3.71 Å². Its differences between related molecules are 38% off, and 10 of the 11 that are clearly not zero have the right sign. On those 13, BEB on G₀W₀'s levels is off by 22.7%, and misses the limits too. On 7 more (alcohols, oxides of nitrogen and C2H2), which are too few to judge, the two are off by 12.5% and 20.6%, or 16.1% and 19.5% with a rough value for SiMe4.", "The rates, and the cross sections away from the peak, aren't checked.", "On 240 measured photoelectron bands up to 20 eV, of 50 small closed-shell molecules with no metal (matched in order), G₀W₀ is off by a mean of 0.24 eV (1.6%) and at most 1.0 eV, which passes the limit of 3% that was set beforehand. On 58 measured first bands of closed shells, many with heavy atoms, G₀W₀ is off by a mean of 0.15 eV (1.3%) and at most 0.5 eV, which passes the limit of 3% that was set beforehand. Radicals' aren't checked.", "On 16 measured polarisabilities (of hydrides, halides, three metallocenes and OsO4), ωB97M-V is off by a mean of 0.31 Å³ (3.6%), which passes the limit of 6% that was set beforehand, as do its trends. It had no case like this one, so this counts as unchecked."], "vertical_ionisation_energy_eV": {"ωB97M-V": 8.01, "PBE0-D3(BJ)": 8.13, "r²SCAN-D4": 8.25, "B2GP-PLYP-D3(BJ)": 8.01, "CCSD(T)": 8.04}, "Hartree–Fock_orbitals_[binding_eV,kinetic_eV,electrons]": [[8.6, 9.0, 2, "moved to the ionisation energy"], [10.7, 11.8, 1], [11.1, 11.3, 1], [18.0, 8.9, 1], [21.4, 8.2, 1]], "BEB_cross_section_Å²": {"10 eV": 0.847, "12 eV": 1.77, "15 eV": 3.08, "20 eV": 4.49, "30 eV": 5.88, "50 eV": 6.26, "70 eV": 5.88, "100 eV": 5.17, "200 eV": 3.57, "500 eV": 1.89, "1000 eV": 1.1}, "its_peak": {"eV": 44, "Å²": 6.29}, "BEB_rate_coefficient_for_Maxwellian_electrons_m³_per_s": {"kT = 2 eV": {"value": 8.9e-16, "with_the_methods'_highest_and_lowest_ionisation_energies": [7.6e-16, 8.9e-16]}, "kT = 3 eV": {"value": 4.7e-15, "with_the_methods'_highest_and_lowest_ionisation_energies": [4.2e-15, 4.7e-15]}, "kT = 5 eV": {"value": 2e-14, "with_the_methods'_highest_and_lowest_ionisation_energies": [1.8e-14, 2e-14]}, "kT = 10 eV": {"value": 6.9e-14, "with_the_methods'_highest_and_lowest_ionisation_energies": [6.6e-14, 6.9e-14]}}, "on_G₀W₀'s_levels": {"G₀W₀_levels_[binding_eV,kinetic_eV,electrons,make-up]": [[8.5, 9.2, 2, "99% Bi 6p"], [10.7, 11.9, 1, "46% Bi 6p, 40% H 1s"], [11.2, 11.8, 1, "49% Bi 6p, 42% H 1s"], [17.5, 8.8, 1, "82% Bi 6s"], [19.4, 8.5, 1, "88% Bi 6s"]], "BEB_cross_section_Å²": {"10 eV": 0.544, "12 eV": 1.4, "15 eV": 2.65, "20 eV": 4.07, "30 eV": 5.54, "50 eV": 6.0, "70 eV": 5.67, "100 eV": 5.02, "200 eV": 3.49, "500 eV": 1.85, "1000 eV": 1.08}, "its_peak": {"eV": 46, "Å²": 6.02}, "BEB_rate_coefficient_for_Maxwellian_electrons_m³_per_s": {"kT = 2 eV": 6.5e-16, "kT = 3 eV": 3.7e-15, "kT = 5 eV": 1.7e-14, "kT = 10 eV": 6.3e-14}, "agreement": "Its first level, at 8.50 eV, is 1% above ωB97M-V's vertical ionisation energy without its spin–orbit shift. Its peak is 4% below that on Hartree–Fock's levels, and its rate at kT = 3 eV is 20% below theirs."}, "in_ωB97M-V": {"dipole_moment_D": 0.68, "mean_polarisability_Å³": 7.57}, "atoms_in_ωB97X-D3(BJ)_Å": "Bi 0.000 0.000 0.000; H -0.208 0.767 1.596", "run_times": ["ωB97X-D3(BJ) relaxations of a neutral species, with its vibrations, and its single points in four functionals and with spin–orbit coupling, and its ions at that structure, its Hartree–Fock orbitals and its dipole in small fields, in PySCF (2 atoms): 99 s on 4 vCPUs (AMD EPYC).", "ωB97X-D3(BJ) single points of a neutral and its cation, with the neutral's Hartree–Fock orbitals and G0W0 levels, in PySCF (2 atoms): 12 s on 4 vCPUs (AMD EPYC)."]}